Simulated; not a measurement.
{"formula": "MgPd6Cu5", "space_group": "Cmmm", "property": "Bader charges", "method": {"name": "r²SCAN, with Bader's analysis of the density", "program": "our DFT code", "known_error": "In our tests on over 100 crystals, our DFT code's and VASP's mean charges of an element differed by 0.01 e in the median, and by about 0.3 e at most, in perchlorates, where our DFT code's match a calculation with all the electrons."}, "notes": ["Sites are numbered by element in the order of the structure's list, and are given only where an element's atoms differ by 0.05 e or more.", "A Bader charge is not an oxidation state: in a salt it's usually smaller, and in an alloy it also counts how the atoms share the space.", "Our own script averages the atoms' charges, and gives any maximum of the density on a bond between two like atoms of a non-metal or metalloid to those atoms.", "Electrons between the atoms, as in an electride, count as an atom's unless the density has a maximum there."], "structure": {"cell": {"a": 4.242, "b": 12.726, "c": 6.014}, "sites": [["Mg", "2a", 0, 0, 0], ["Pd", "4l", 0, 0.5, 0.2546], ["Pd", "8n", 0, 0.1692, 0.2535], ["Cu", "2d", 0, 0, 0.5], ["Cu", "4i", 0, 0.3328, 0], ["Cu", "4j", 0, 0.3355, 0.5]], "relaxed_in": "r²SCAN", "starting_structure": "a calculated one from the Open Quantum Materials Database"}, "values": {"mean_charges_e": {"Mg": 1.6, "Pd": -0.44, "Cu": 0.21}, "charges_of_unlike_sites_e": {"Pd1": -0.54, "Pd2": -0.39, "Cu1": 0.19, "Cu2": 0.18, "Cu3": 0.25}, "mean_basin_volumes_Å3": {"Mg": 5.1, "Pd": 16.8, "Cu": 11.2}}, "ground_state": {"method": "r²SCAN", "program": "our DFT code", "energy_above_hull_meV_per_atom": 0, "magnetic_order": "none"}, "run_times": {"this_property": ["Our DFT code, r²SCAN single point with Bader charges (12 atoms, 540 k-points): 62 s on 4 vCPUs (AMD EPYC)."]}}